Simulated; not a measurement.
{"formula": "SrCaZnP2", "space_group": "Cmc2_1", "property": "point defect", "of": {"defect": "Li on Zn's site"}, "method": {"name": "r²SCAN supercell at one k-point, searched from several starting structures in PBEsol, corrected for its size, and set against HSE06's band edges", "program": "VASP 6.6.1, with our DFT code for the band edges and the permittivity, and pydefect 0.10.1 for the correction", "known_error": "Twenty-four acceptors' levels were 0.26 eV from measured ones on average, and mostly too deep; formation energies were 0.5 eV off for Schottky and Frenkel pairs, nearly all in halides, and a like calculation of neutral oxygen vacancies was 0.8 eV off."}, "notes": ["Charges from +1 to −1 were calculated, in a supercell of 50 atoms whose images lie 11.0 Å apart. There, at one mean-value k-point, away from Γ, VASP relaxed ten defect structures with PBEsol, and then, with r²SCAN, the best at each charge that the defect held. A relaxation stops, often at its first step in the second functional, once it is predicted to gain under 4 meV more in the first or 8 meV in the second, and that gain is counted. One that runs out of steps may have up to 50 meV left. The size correction (after Kumagai and Oba) uses a static permittivity of 15.1 to 17.3 by axis.", "Only the nearest neighbours are listed, so longer bonds may be left out."], "values": {"host_band_gap_eV": 1.0, "stable_charges": [0, -1], "transition_levels": [{"charges": "0/-1", "above_valence_band_eV": 0.02, "below_conduction_band_eV": 0.98, "kind": "shallow acceptor"}], "formation_energy_with_fermi_level_at_valence_band_top_eV": {"+1": 1.46, "0": 0.71, "-1": 0.74}, "formation_energy_with_fermi_level_in_mid_gap_eV": 0.23, "growth_for_these_energies": {"favours_the_defect": "most", "chemical_potentials_from_elements_at_0_K_eV": {"Li": -0.99, "Zn": -0.57}, "in_equilibrium_with": ["the phases into which the crystal would decompose, in its place", "solid Ca₂ZnP₂ (structure by analogy)", "solid Sr₂ZnP₂ from Alexandria", "solid SrP from the Materials Project", "solid LiCaP from the Materials Project"]}}, "structure": {"cell": {"a": 4.075, "b": 16.369, "c": 7.348}, "sites": [["Sr", "4a", 0, 0.0315, 0], ["Ca", "4a", 0, 0.2065, 0.33], ["Zn", "4a", 0, 0.3789, 0.1061], ["P", "4a", 0, 0.171, 0.7285], ["P", "4a", 0, 0.4235, 0.7988]], "relaxed_in": "r²SCAN", "starting_structure": "a calculated one, made by putting other elements into a structure from the Materials Project or the Crystallography Open Database and relaxing it with the learned potential PET-OMat"}, "ground_state": {"method": "r²SCAN", "program": "our DFT code", "energy_above_hull_meV_per_atom": 62, "magnetic_order": "none"}, "notes_on_the_results": {"notes": ["Aligned by the mean electrostatic potential, HSE06's valence-band top lies 0.29 eV below r²SCAN's, and its conduction-band bottom 0.11 eV above r²SCAN's, whose gap is 0.60 eV with the supercell's settings. Unless it is said below, a deep level stays put while those edges move, so its depth changes by that edge's shift.", "The level (0/−1) is shallow: no deeper state of its hole was found by a search that began in PBEsol, and a hydrogen-like model with a calculated band mass of 0.39 free-electron masses binds it by roughly 0.021 eV. No positive state was found to be stable in the gap (though the crossing (+1/−1) lies only 0.36 eV inside the valence band).", "At a charge of −1, it has 3 P at 2.48 to 2.64 Å, where Zn had 3 P at 2.37 Å, and lies 0.4 Å off the site.", "At a charge of +1 it or the atoms near it can rearrange, but the best such structure that was found misses being stable by 0.75 eV where it comes nearest: it has 4 P at 2.33 to 2.72 Å, where Zn had 3 P at 2.37 Å, and lies 1.0 Å off the site, and 2 P atoms have moved 0.8 to 0.9 Å towards the defect's site, and two P have formed a bond of 2.38 Å.", "These energies put the crystal 29 meV per atom above its competing phases of other formulas, which is within the functional's error, so it is taken as level with them, which narrows the chemical potentials' range or fixes them.", "With the Fermi level less than 0.27 eV below the conduction-band bottom its energy is below zero, so it would form until it had pushed the Fermi level back.", "The remaining notes are on the crystal's structure and ground state.", "The crystal lies 62 meV per atom above another structure of this formula, one from OQMD in space group Cmc2_1 too but with its atoms arranged differently.", "At its size, the gap in r²SCAN is typically 20 to 40% too narrow, by our tests, and can be under half the real one."]}, "run_times": {"this_property": ["Our DFT code, r²SCAN single point (10 atoms, 48 k-points): 10 s on 4 vCPUs (AMD EPYC).", "Our DFT code, HSE06 single point with band energies (10 atoms, 80 k-points, bands at 2 k-points): 1.7 min on 16 vCPUs (AMD EPYC).", "Our DFT code, r²SCAN single point with band energies (10 atoms, 80 k-points, bands at 4 k-points): 14 s on 4 vCPUs (AMD EPYC).", "Our DFT code, r²SCAN DFPT Γ-point phonons, permittivity and Born charges with their ground state (10 atoms, 120 k-points, 630-point k-mesh for the density and further k-points of its own for the field's response): 1.8 min on 16 vCPUs (AMD EPYC).", "pydefect, finite-size charge corrections, 9 runs: 2 to 3 s each on 4 vCPUs (AMD EPYC), summing to 21 s.", "Its runs, timed or not, include those on the perfect crystal, and any on an element, but not those behind its hull of competing phases."]}}